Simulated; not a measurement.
{"title": "HF breaking the last Si–N back bond of (*N)SiF₃, with a second HF as the proton's relay, on β-Si₃N₄(10-10) with 4.5 NH₂ and 4.5 NH per nm² (after 2 HF)", "sort": "cleavage of the last back bond", "process": "chemical etching, by neutral molecules or atoms in a vacuum, with no ions, light or solvent", "equation": "(*N)SiF₃ + HF(g) + HF(g) → *NH + HF(g) + SiF₄(g)", "notation": "A star marks an atom that is bound to the rest of the solid, a dot a dangling bond, and (g) one molecule or atom in the gas.", "surface": "β-Si₃N₄(10-10) with 4.5 NH₂ and 4.5 NH per nm². On the reacting Si atom, F took the place of NH₂. The surface had already been through (*N)₃SiF + HF(g) → (*N)₂SiF₂ + *NH. Then came (*N)₂SiF₂ + HF(g) → (*N)SiF₃ + *NH. Each earlier step gave the lowest such product that a search found, whatever its barrier. The reacting atom also has a dative bond to *NH₂, which the step's equation leaves out.", "molecules": ["HF, hydrogen fluoride"], "series": [{"series": "A molecule breaks one of a surface atom's bonds (the etchant: HF; the surface: β-Si₃N₄(10-10) with 4.5 NH₂ and 4.5 NH per nm²; the site: 1; the bond: to *N (a back bond); the atom's end groups: F₃; the atom's bonds to the solid: 1; the earlier steps: 2 × HF)", "what_changes": "the proton's relay", "here": "HF"}, {"series": "A molecule breaks one of a surface atom's bonds (the etchant: HF; the proton's relay: HF; the atom's end groups: F₃; the atom's bonds to the solid: 1; the earlier steps: 2 × HF; the kind of bond: one to the solid)", "what_changes": "the surface and its site", "here": "β-Si₃N₄(10-10) with 4.5 NH₂ and 4.5 NH per nm²; site 1; (*N)SiF₃; bond to *N (a back bond)"}, {"series": "A molecule breaks one of a surface atom's bonds (the etchant: HF; the proton's relay: HF; the surface: β-Si₃N₄(10-10) with 4.5 NH₂ and 4.5 NH per nm²; the site: 1; the atom's end groups at first: F; the kind of bond: one to the solid; the earlier steps' gas: HF)", "what_changes": "the number of earlier steps on that atom", "here": "2, (*N)SiF₃, bond to *N (a back bond)"}], "method": {"slab": "The slab was cut from the bulk crystal, with six planes of Si. Its lowest layers are held at the bulk's places, and their cut bonds are capped with H. Its top was annealed with the learned potential PET-MAD-S 1.6, and r²SCAN+rVV10 then chose among several forms. For this record DFT relaxed all but the 48 held atoms of the slab's 122 (Si₃₆N₅₃H₃₀F₃), in a periodic cell of 11.56 by 11.56 Å at 98° (1.32 nm²) that is 22.5 Å high. The cell's sides and the held atoms' places were set beforehand, with our DFT code, another plane-wave PAW code.", "dft": "Plane-wave PAW DFT in VASP 6.6.1, with a cutoff of 500 eV, the Γ point alone, Gaussian smearing of 0.01 eV and a dipole correction. Each gas is one molecule in a box, at the same cutoff. The PAW datasets are VASP's F_GW_new, H_GW, N_GW_new and Si, whose projectors are applied in real space on slabs. Structures were converged on r²SCAN+rVV10's own forces, to 0.03 eV/Å unless a doubt says otherwise, by our optimiser, in which a learned potential only chooses the next point. Each energy is then a single point from a fresh start, with its total moment held at a whole number. Where a closed shell on a slab had orbitals that polarise easily, or a narrow gap, a start with opposed moments was tried too, and a triplet if that won, if the gap was narrow or, in r²SCAN+rVV10, if one atom had filled and empty levels close together. A molecule with a small gap was tried at other total moments. Other methods began from r²SCAN+rVV10's moments, and on a slab kept an open shell's total. The lowest state is given, and that search can miss a lower one. The values in HSE06-D3(BJ), rev-vdW-DF2 and RPBE are such single points on r²SCAN+rVV10's structures, and not those methods' own minima or saddles. RPBE has no dispersion term, so can put a state that dispersion binds, as it does a large adsorbed molecule, far too high. Short launches in RPBE start each run, seed its spins, and print the charges of r²SCAN+rVV10's orbitals, which they then hold still. Their energies and forces, of which VASP can warn, aren't used. HSE06's exact exchange is on VASP's coarser grid (PRECFOCK = Fast), which by an estimate puts about 1% of such cases off by 0.02 to 0.05 eV, or over 10% of a small value.", "search": "Paths were searched with the potential PET-MAD (PET-MAD-S 1.6, learned from r²SCAN without spin), with D3(BJ) added. From 1 choice of reacting atoms it relaxed 240 poses with the bonds half made, tried to climb from 34 of them to saddles, and drove the bonds from 78 other starts, and found 0 paths. A path, or another reaction altogether, may exist. Beside those counts, a second search from 30 new starts, with another learned potential, offered DFT no further path. The lowest product was also sought by a second search, from new starts.", "zero_point_terms": "They are harmonic, from the vibrations of 14 atoms at and around the reacting bonds, with all the others held. DFT's are from central differences of 0.03 Å, which soften the turning of an X–H, so that a free H₂'s or HF's reads up to about 200i cm⁻¹. "}, "known_errors": ["Where 17 saddles from the same search were set against experiments, mostly for small molecules on silicon and metals, r²SCAN+rVV10's energy from the gas was off by 0.38 eV on average (70% of their mean size), and too low in 16. Against seven measured activation energies of eliminations from silanes, halodisilanes and germanes in the gas, r²SCAN+rVV10 with zero-point terms was off by 0.18 eV on average (8%), and missed our mark on the changes between like reactions (0.28 eV off, or about 100% of their mean size). On those molecules ωB97M-V (7%) and CCSD(T) (5%) met our marks. The highest step of one atom's removal didn't predict the measured activation energies of eight whole etches of Si and SiO₂, and missed our mark. Three of those, all by halogens or their atoms, had a stage for which no path to a stable product was found, and the other five were off by 0.8 eV on average (about 80%). These checks, and any counts of repeated searches, are from calculations in our DFT code, another code. The quickest 26 of 28 steps that were searched afresh in both codes had the same sort of outcome, though in one a search found only a part of the path. Their r²SCAN+rVV10 barriers and other energies differed by a mean 0.018 eV (under 2%), and by at most 0.05 eV but for two reaction energies (0.13 and 0.28 eV), whose searches probably found different products. The other 2 weren't compared.", "In a random 44 steps with a whole barrier, a harder search from another seed moved that by a mean 0.04 eV (3%), and lowered no highest saddle by over 0.05 eV, but in two it found only a barrier 0.3 or 0.5 eV (5 or 48%) higher. Of eight with a partial or stray path, it lowered one by 1.05 eV (75% of those barriers' mean). Of 11 with no barrier, it gave a saddle in one. ", "Energies are electronic ones, extrapolated to no smearing, with no zero-point, thermal or entropy terms and no spin–orbit coupling. They hold for this slab and coverage, and the slab's size wasn't varied for this case.", "A surface that earlier steps prepared may not be in its lowest form. "], "reacting_bonds": {"mechanism_searched": "The reacting Si atom gains F, and the N atom from which it parts gains H. The proton goes by way of a second HF, which takes it and gives up one of its own.", "where_the_product's_search_began": "by a relay", "bonds_to_form": ["Si79–F123", "F125–H124", "N69–H126"], "bonds_to_break": ["F123–H124", "F125–H126", "Si79–N69"], "bonds_free_to_break_or_stay": ["Si79–N104"]}, "outcome": "No path for this step was found, so the barrier is unknown. The search ended thus: “The search with the potential found no path.” The product is the lowest that a separate search with the potential found, relaxed by DFT.", "values": [{"quantity": "barrier", "definition": "No path was found.", "eV": null}, {"quantity": "reaction energy", "definition": "The energy of the products apart less that of the reactants apart. It's negative where the step releases energy.", "eV": {"r²SCAN+rVV10": -0.42, "HSE06-D3(BJ)": -0.26, "rev-vdW-DF2": -0.39, "RPBE": -1.05}, "agreement": "The slab's 3 methods with dispersion agree on the sign, and span 0.16 eV, or 38% of r²SCAN+rVV10's value. RPBE, without dispersion, has the same sign as r²SCAN+rVV10.", "zero_point_term_to_add_eV": {"r²SCAN+rVV10": 0.03}}], "states": {"about": "All of these are r²SCAN+rVV10's, unless a key names another method. An atom's number is its place in the cell, and a bonded neighbour is any atom within about 1.3 times the sum of the covalent radii, which at a saddle can be a mere contact. Stiff vibrations are the harmonic ones above 1300 cm⁻¹, of the atoms around the reacting bonds alone. A slab's gap and edges are those of the whole thin slab at its k-points, surface states and underside included, so they aren't the material's own. Where a molecule has no bound empty level, its LUMO is a state of its box. The dipole is the whole cell's, and is positive where its positive end is on top. Bader's charges are from VASP's smooth valence density, in basins that critic2 found, and in tests lay up to 0.23 e from those of our DFT code (about 6% of Si's, and 10% of H's). ", "in_order": [{"state": "the surface before the step", "is": "a minimum", "lengths_Å": {"Si79–N69": 1.77, "Si79–N104": 1.95}, "stiff_vibrations_per_cm": [1592, 3388, 3521], "bonded_neighbours_Å": {"N69": "Si81 1.71, Si51 1.76, Si79 1.77", "Si79": "F118 1.62, F119 1.62, F121 1.65, N69 1.77, N104 1.95", "N104": "H114 1.02, H111 1.02, Si81 1.80, Si79 1.95"}, "bader_charges_e": {"N69": -2.29, "Si79": 3.23, "N104": -1.73}, "gap_eV": {"r²SCAN+rVV10": 4.09, "HSE06-D3(BJ)": 4.7}, "band_edges_from_the_vacuum_eV": {"r²SCAN+rVV10": {"highest_filled": -4.98, "lowest_empty": -0.89}, "HSE06-D3(BJ)": {"highest_filled": -5.64, "lowest_empty": -0.94}}, "dipole_e_Å": 0.45, "angles_deg": {"Si79–N104–Si81": 89}}, {"state": "the first arriving gas", "is": "a molecule of HF", "lengths_Å": {"F123–H124": 0.92}, "stiff_vibrations_per_cm": [4055], "bonded_neighbours_Å": {"F123": "H124 0.92", "H124": "F123 0.92"}, "bader_charges_e": {"F123": -0.77, "H124": 0.77}, "homo_lumo_gap_eV": {"r²SCAN+rVV10": 9.72, "HSE06-D3(BJ)": 10.73}}, {"state": "the second arriving gas", "is": "a molecule of HF", "lengths_Å": {"F125–H126": 0.92}, "stiff_vibrations_per_cm": [4055], "bonded_neighbours_Å": {"F125": "H126 0.92", "H126": "F125 0.92"}, "bader_charges_e": {"F125": -0.77, "H126": 0.77}, "homo_lumo_gap_eV": {"r²SCAN+rVV10": 9.72, "HSE06-D3(BJ)": 10.73}}, {"state": "the surface after the step", "is": "a minimum", "lengths_Å": {"N69–H126": 1.01}, "stiff_vibrations_per_cm": [1562, 3537, 3554, 3635], "bonded_neighbours_Å": {"N69": "H126 1.01, Si81 1.70, Si51 1.71", "N104": "H111 1.01, H114 1.01, Si81 1.73", "H126": "N69 1.01"}, "bader_charges_e": {"N69": -1.99, "N104": -1.66, "H126": 0.43}, "gap_eV": {"r²SCAN+rVV10": 3.98, "HSE06-D3(BJ)": 4.51}, "band_edges_from_the_vacuum_eV": {"r²SCAN+rVV10": {"highest_filled": -4.73, "lowest_empty": -0.75}, "HSE06-D3(BJ)": {"highest_filled": -5.39, "lowest_empty": -0.88}}, "dipole_e_Å": 0.73}, {"state": "the first leaving gas", "is": "a molecule of HF", "lengths_Å": {"F125–H124": 0.92}, "stiff_vibrations_per_cm": [4054], "bonded_neighbours_Å": {"H124": "F125 0.92", "F125": "H124 0.92"}, "bader_charges_e": {"H124": 0.76, "F125": -0.76}, "homo_lumo_gap_eV": {"r²SCAN+rVV10": 9.71, "HSE06-D3(BJ)": 10.72}}, {"state": "the second leaving gas", "is": "a molecule of SiF₄", "lengths_Å": {"Si79–F123": 1.56}, "bonded_neighbours_Å": {"Si79": "F121 1.56, F119 1.56, F118 1.56, F123 1.56", "F123": "Si79 1.56"}, "bader_charges_e": {"Si79": 3.3, "F123": -0.82}, "homo_lumo_gap_eV": {"r²SCAN+rVV10": 10.5, "HSE06-D3(BJ)": 11.51}}]}, "structures": {"about": "Positions in Å of the reacting groups and the atoms that hold them, with the vacuum along +z. The minima and saddles are r²SCAN+rVV10's. The slab is periodic in its plane, so two bonded atoms may be printed a cell apart.", "the surface before the step": "Si51 1.72 11.85 11.36; N69 0.82 11.03 12.64; Si79 1.13 10.98 14.38; Si81 -0.89 11.14 12.72; N104 -0.81 10.83 14.49; H111 -1.37 11.50 15.02; H114 -1.12 9.90 14.75; F118 1.01 12.36 15.22; F119 1.20 9.55 15.15; F121 2.78 11.06 14.35", "the surface after the step": "Si51 1.70 11.84 11.30; N69 0.75 10.90 12.38; Si81 -0.88 11.08 12.84; N104 -0.95 10.76 14.54; H111 -1.31 9.87 14.85; H114 -0.23 11.11 15.16; H126 1.26 10.29 13.00"}, "run_times": ["r²SCAN+rVV10 relaxation in VASP, with the learned potential PET-MAD choosing the steps (118 atoms): 642 s on 16 vCPUs (AMD EPYC).", "r²SCAN+rVV10 single point in VASP, after a rough start in RPBE, 24 runs (118 to 126 atoms): 167 to 453 s each on 32 vCPUs (AMD EPYC, Intel Xeon).", "search for the lowest product with the learned potential PET-MAD and D3(BJ), 4 runs (120 to 126 atoms): 321 to 585 s each on 16 vCPUs (AMD EPYC, Intel Xeon).", "r²SCAN+rVV10 relaxation in VASP, with the learned potential PET-MAD choosing the steps, 23 runs (118 to 126 atoms): 154 to 977 s each on 32 vCPUs (AMD EPYC, Intel Xeon).", "r²SCAN+rVV10 relaxation of a molecule in VASP, with the learned potential PET-MAD choosing the steps, 4 runs (2 to 5 atoms): 101 to 136 s each on 8 vCPUs (AMD EPYC).", "r²SCAN+rVV10 single point of a molecule in VASP, after a rough start in RPBE, 4 runs (2 to 5 atoms): 77 to 94 s each on 8 vCPUs (AMD EPYC, Intel Xeon).", "relaxations with the learned potential PET-MAD and D3(BJ) (122 atoms): 803 s on 8 vCPUs (AMD EPYC).", "search for the step's paths with the learned potential PET-MAD and D3(BJ), 2 runs (126 atoms): 12,979 to 19,586 s each on 16 vCPUs (AMD EPYC).", "starts for a second search with the learned potential PET-MAD and D3(BJ), 2 runs (126 atoms): 392 to 444 s each on 8 vCPUs (AMD EPYC, Intel Xeon).", "searches for saddles and their ends with a learned potential, and not DFT, 2 runs (126 atoms): 100 to 190 s each on one shared H100.", "single points on a second search's paths with the learned potential PET-MAD and D3(BJ) (126 atoms): 136 s on 4 vCPUs (AMD EPYC).", "r²SCAN+rVV10 search for saddles and their ends in VASP, with the learned potential PET-MAD choosing the steps (126 atoms): 5,865 s on 32 vCPUs (AMD EPYC).", "first guesses at the step's saddles with the learned potential PET-MAD and D3(BJ) (124 atoms): 458 s on 16 vCPUs (AMD EPYC).", "relaxations with a learned potential, and not DFT (119 atoms): 30 s on one shared H100.", "checks of the proposed structures with the learned potential PET-MAD and D3(BJ) (124 atoms): 61 s on 8 vCPUs (AMD EPYC).", "rev-vdW-DF2 single point of a molecule in VASP, after a rough start in RPBE, 3 runs (2 to 5 atoms): 32 to 38 s each on 8 vCPUs (AMD EPYC).", "RPBE single point of a molecule in VASP, after a rough start in RPBE, 3 runs (2 to 5 atoms): 15 to 20 s each on 8 vCPUs (AMD EPYC).", "HSE06-D3(BJ) single point of a molecule in VASP, after a rough start in RPBE, 3 runs (2 to 5 atoms): 27 to 30 s each on 8 vCPUs (AMD EPYC).", "rev-vdW-DF2 single point in VASP, after a rough start in RPBE, 5 runs (119 to 126 atoms): 150 to 453 s each on 16 vCPUs (AMD EPYC, Intel Xeon).", "RPBE single point in VASP, after a rough start in RPBE, 5 runs (119 to 126 atoms): 87 to 431 s each on 16 vCPUs (AMD EPYC).", "HSE06-D3(BJ) single point in VASP, after a rough start in RPBE, 5 runs (119 to 126 atoms): 266 to 1,387 s each on 32 vCPUs (AMD EPYC).", "r²SCAN+rVV10 force constants by finite differences in VASP, 5 runs (119 to 126 atoms): 2,316 to 7,399 s each on 32 vCPUs (AMD EPYC, Intel Xeon).", "r²SCAN+rVV10 force constants by finite differences in VASP, 3 runs (2 to 5 atoms): 261 to 644 s each on 8 vCPUs (AMD EPYC)."]}